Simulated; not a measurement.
{"material": "amorphous SiO₂/largely crystalline HfO₂ with an oxide layer of 50% Cs and 50% Tl", "family": "dipole layers between amorphous silica and largely crystalline hafnia", "design": {"dopant": "Tl", "codopant": "Cs", "share": 50}, "added_cations_1e14_per_cm2": {"Cs": 3.63, "Tl": 3.63}, "method": "Learned potentials made this structure. NEP89 quenched the two films, and PET-MAD relaxed them, and then, with every mass set to 25 u, melted the middle of the stack at 5000 K, held it at 3200 K for 4.5 ps, cooled it to 1400 K in 9 ps and then to 100 K, and relaxed it. r²SCAN at 500 eV (PAW, Γ point, dipole correction) then relaxed it for up to 12 steps, towards 0.12 eV/Å. Atoms tagged 0 stayed where the potentials put them, and those tagged 2 moved as one body. The undoped stacks' and crystalline oxides' values were calculated beforehand in the DFT code, with the same PAW files. A threshold shift is the vacuum step of a blank, which is the same stack with a layer of HfO₂, less this stack's.", "check_against_measurements": "This method missed its check: for six elements, differences between mean shifts were 0.32 V off, where 0.25 was allowed and predicting no change gives 0.44. That supports a large change's direction, and not its size. The other quantities are unchecked. No measured shift was compared for Cs. No measured shift was compared for Tl.", "limits": "There is no silicon channel, gate metal or fixed charge, and the layer was put at the interface by hand. The potentials have no explicit long-range electrostatics. PET-MAD's energies favour large dipoles more than r²SCAN's do, so it probably exaggerates differences between layers. The slab's free faces can set its gap. The melt's height is fixed by an assumed volume for each oxide, which the added thickness mostly repeats.", "note": "This is one small glass. Its step scatters from glass to glass by 0.6 to 1.2 V, depending on the layer, so only the mean of many is a prediction. A state's shares are as the DFT code divides it among the atoms, and another division would give other shares.", "zero_of_the_shifts": "The blank only adds HfO₂ to HfO₂, which should shift nothing, yet its vacuum step lies 0.26 ± 0.05 V from that of the stack with no layer, for an unknown cause. So the zero of these shifts is unsure by about that much, and those from the blank were mostly more negative than the measured ones.", "threshold_shift_of_all_cells_V": {"mean": -1.722, "standard_error": 0.103, "cells": 122, "mean_from_the_stack_with_no_layer": -1.457}, "r2SCAN": {"vacuum_step_hafnia_less_silica_eV": -0.382, "slab_gap_eV": 3.358, "highest_filled_state_shares": {"O": 0.61, "Si": 0.0, "Hf": 0.03, "Tl": 0.33, "Cs": 0.02}, "lowest_empty_state_shares": {"O": 0.35, "Si": 0.06, "Hf": 0.02, "Tl": 0.47, "Cs": 0.11}, "threshold_shift_V": -1.409, "largest_force_left_eV_per_angstrom": 0.18, "dopants": {"Cs": {"effective_coordination_number": 5.11, "oxygen_bond_angstrom": 3.12, "share_of_its_oxygens_on_Si": 0.52, "share_of_its_oxygens_on_Hf": 0.48}, "Tl": {"effective_coordination_number": 2.83, "oxygen_bond_angstrom": 2.481, "share_of_its_oxygens_on_Si": 0.36, "share_of_its_oxygens_on_Hf": 0.64}}, "Si_O_Si_bridges": 48, "oxygens_on_one_Si": 1, "O_O_bonds": 0}, "structure_from_the_learned_potentials": {"cell_angstrom": [10.5, 10.5, 30.0], "elements": "O O Si O Si O Si O O O O Si O Si O O Si O O O O O O Si O O O O Si O O O Si Si Si O O Si O O Si O Si O O Si Si O O Si O Si Si O Si Si O O O O O O O O O O O Si O O Si Si Hf O O Hf O Hf Hf O O O O O O Hf O Hf O O O O O Hf Hf O Hf Hf O O Hf Hf O O Hf Hf Hf O O Hf O Hf O O O O O O Hf Hf O O O Hf O Hf O O O O O O O O O O O O Hf O O O Hf Hf Tl Cs Cs O O Cs Tl Tl Cs O O Tl", "tags": "111000110001001010101111110011110111101001001100010100001011100110110101222222112212222211212222122111211211212111222212121211211121111121121121111111111111", "positions_angstrom": [[7.076, 2.828, 10.589], [2.051, 3.474, 9.453], [0.608, 6.317, 11.063], [10.055, 2.446, 9.121], [4.059, 4.326, 6.171], [10.076, 6.903, 7.963], [3.488, 5.805, 11.671], [5.83, 9.101, 11.775], [9.13, 8.247, 6.084], [6.52, 6.773, 7.926], [8.006, 0.011, 6.016], [4.538, 8.585, 10.81], [5.602, 4.932, 6.105], [1.937, 6.441, 5.863], [1.182, 7.36, 9.922], [5.473, 0.71, 6.754], [6.48, 5.596, 12.116], [7.048, 4.171, 8.158], [7.252, 6.968, 12.569], [9.766, 10.467, 7.869], [8.924, 0.474, 10.379], [5.346, 7.797, 9.69], [3.751, 9.738, 9.963], [3.145, 0.705, 9.618], [4.885, 3.623, 9.51], [10.116, 7.021, 12.071], [3.003, 5.303, 5.325], [2.064, 6.485, 7.488], [8.942, 0.416, 11.976], [8.139, 10.217, 17.031], [4.021, 1.649, 10.59], [3.488, 5.675, 10.04], [3.913, 1.186, 6.598], [7.334, 8.389, 11.741], [6.43, 3.992, 9.633], [3.464, 3.97, 11.952], [1.872, 5.869, 12.077], [9.46, 9.825, 6.379], [6.658, 5.35, 10.522], [7.665, 1.368, 8.211], [1.809, 9.397, 6.121], [7.846, 8.081, 10.217], [6.841, 5.403, 7.103], [6.835, 9.361, 8.13], [8.299, 9.497, 12.473], [0.522, 3.445, 10.007], [6.793, 7.977, 8.985], [0.389, 10.054, 5.595], [3.007, 0.001, 5.888], [3.872, 2.442, 11.989], [3.948, 2.685, 5.879], [3.444, 4.308, 9.206], [1.074, 7.456, 8.324], [0.328, 6.162, 5.558], [9.141, 1.09, 8.885], [9.542, 6.713, 6.436], [5.387, 2.215, 12.672], [3.537, 4.511, 7.652], [2.592, 1.573, 12.698], [7.121, 4.226, 12.831], [0.033, 4.969, 10.269], [3.166, 1.264, 8.043], [1.465, 8.93, 7.683], [0.537, 2.788, 11.514], [3.568, 7.624, 11.66], [2.218, 7.992, 5.359], [0.015, 0.49, 12.485], [6.887, 2.708, 12.194], [8.254, 5.712, 6.323], [1.646, 0.701, 10.331], [6.946, 0.243, 7.26], [1.238, 1.35, 11.778], [9.784, 8.798, 24.238], [2.78, 2.301, 22.669], [8.029, 4.705, 24.664], [8.032, 0.891, 23.149], [9.778, 2.303, 22.666], [4.531, 0.891, 23.152], [4.354, 5.183, 19.18], [4.691, 3.574, 20.397], [2.78, 7.549, 22.652], [1.032, 9.943, 24.67], [7.988, 8.841, 20.553], [8.035, 9.947, 24.67], [9.782, 5.021, 22.85], [6.282, 8.8, 24.242], [6.28, 10.276, 22.86], [1.033, 6.136, 23.132], [8.026, 6.4, 21.062], [9.642, 1.107, 19.012], [4.528, 9.946, 24.675], [1.02, 8.995, 20.744], [9.787, 7.549, 22.65], [2.782, 3.554, 24.25], [6.281, 3.557, 24.245], [8.03, 2.261, 24.621], [2.946, 2.42, 20.542], [9.78, 3.555, 24.248], [9.783, 10.275, 22.854], [6.975, 3.578, 18.789], [4.549, 10.256, 19.437], [8.119, 4.999, 19.579], [4.533, 2.259, 24.626], [2.739, 6.523, 18.935], [6.244, 7.68, 20.492], [1.032, 0.89, 23.148], [9.635, 2.341, 20.58], [0.993, 6.408, 20.91], [1.032, 7.5, 24.608], [9.794, 7.812, 20.485], [1.032, 4.699, 24.666], [0.921, 5.34, 18.902], [9.588, 6.413, 18.959], [6.083, 8.966, 18.844], [6.282, 5.022, 22.844], [8.034, 7.507, 24.603], [6.277, 2.302, 22.665], [2.784, 5.019, 22.852], [2.712, 7.82, 20.534], [8.032, 6.14, 23.13], [4.521, 8.899, 20.888], [4.533, 4.703, 24.666], [6.298, 6.129, 19.14], [2.781, 8.798, 24.24], [2.83, 9.197, 18.946], [7.938, 10.236, 19.004], [1.027, 2.256, 24.622], [4.449, 6.402, 20.968], [8.0, 1.079, 20.957], [9.989, 3.908, 19.372], [6.284, 7.552, 22.651], [2.956, 1.182, 18.996], [2.369, 3.988, 19.465], [4.342, 4.967, 17.262], [0.891, 0.126, 17.121], [9.89, 9.086, 18.863], [4.535, 7.506, 24.603], [6.216, 0.981, 18.989], [6.406, 2.457, 20.405], [2.782, 10.274, 22.856], [8.041, 3.646, 21.065], [4.572, 1.108, 21.029], [4.532, 6.138, 23.131], [1.062, 10.401, 19.061], [2.836, 6.655, 16.376], [6.619, 6.103, 16.206], [6.33, 10.41, 14.92], [4.942, 5.784, 12.535], [1.042, 1.442, 20.875], [2.643, 2.663, 16.515], [9.568, 1.65, 16.631], [10.003, 8.706, 16.475], [10.283, 4.851, 14.202], [8.018, 1.613, 12.67], [1.039, 5.238, 16.98], [1.287, 8.418, 13.191]]}, "structure_after_r2SCAN": {"cell_angstrom": [10.5, 10.5, 30.0], "elements": "O O Si O Si O Si O O O O Si O Si O O Si O O O O O O Si O O O O Si O O O Si Si Si O O Si O O Si O Si O O Si Si O O Si O Si Si O Si Si O O O O O O O O O O O Si O O Si Si Hf O O Hf O Hf Hf O O O O O O Hf O Hf O O O O O Hf Hf O Hf Hf O O Hf Hf O O Hf Hf Hf O O Hf O Hf O O O O O O Hf Hf O O O Hf O Hf O O O O O O O O O O O O Hf O O O Hf Hf Tl Cs Cs O O Cs Tl Tl Cs O O Tl", "tags": "111000110001001010101111110011110111101001001100010100001011100110110101222222112212222211212222122111211211212111222212121211211121111121121121111111111111", "positions_angstrom": [[7.041, 2.803, 10.57], [2.041, 3.463, 9.417], [0.591, 6.319, 11.066], [10.055, 2.446, 9.121], [4.059, 4.326, 6.171], [10.076, 6.903, 7.963], [3.455, 5.826, 11.643], [5.806, 9.1, 11.747], [9.13, 8.247, 6.084], [6.52, 6.773, 7.926], [8.006, 0.011, 6.016], [4.526, 8.574, 10.783], [5.602, 4.932, 6.105], [1.937, 6.441, 5.863], [1.17, 7.354, 9.915], [5.473, 0.71, 6.754], [6.419, 5.578, 12.1], [7.048, 4.171, 8.158], [7.193, 6.945, 12.545], [9.766, 10.467, 7.869], [8.922, 0.472, 10.375], [5.337, 7.788, 9.663], [3.743, 9.71, 9.904], [3.129, 0.675, 9.606], [4.869, 3.574, 9.476], [10.063, 6.985, 12.054], [3.003, 5.303, 5.325], [2.064, 6.485, 7.488], [8.918, 0.397, 11.978], [7.532, 8.926, 16.454], [4.001, 1.613, 10.576], [3.49, 5.664, 10.014], [3.913, 1.186, 6.598], [7.304, 8.378, 11.747], [6.403, 3.972, 9.623], [3.43, 3.936, 11.887], [1.854, 5.857, 12.056], [9.46, 9.825, 6.379], [6.597, 5.331, 10.509], [7.665, 1.368, 8.211], [1.809, 9.397, 6.121], [7.831, 8.074, 10.221], [6.841, 5.403, 7.103], [6.835, 9.361, 8.13], [8.282, 9.479, 12.46], [0.525, 3.444, 9.994], [6.793, 7.977, 8.985], [0.389, 10.054, 5.595], [3.007, 0.001, 5.888], [3.839, 2.415, 11.969], [3.948, 2.685, 5.879], [3.437, 4.286, 9.207], [1.074, 7.456, 8.324], [0.328, 6.162, 5.558], [9.141, 1.09, 8.885], [9.542, 6.713, 6.436], [5.343, 2.18, 12.661], [3.537, 4.511, 7.652], [2.57, 1.529, 12.675], [7.033, 4.196, 12.811], [0.03, 4.959, 10.264], [3.166, 1.264, 8.043], [1.465, 8.93, 7.683], [0.556, 2.749, 11.478], [3.564, 7.61, 11.624], [2.218, 7.992, 5.359], [-0.006, 0.48, 12.489], [6.834, 2.673, 12.174], [8.254, 5.712, 6.323], [1.627, 0.657, 10.302], [6.946, 0.243, 7.26], [1.22, 1.297, 11.748], [9.191, 7.496, 23.622], [2.187, 0.999, 22.053], [7.436, 3.403, 24.048], [7.44, -0.411, 22.533], [9.185, 1.001, 22.05], [3.938, -0.411, 22.536], [3.799, 3.891, 18.553], [4.104, 2.273, 19.765], [2.188, 6.247, 22.037], [0.439, 8.641, 24.054], [7.397, 7.539, 19.957], [7.442, 8.645, 24.054], [9.189, 3.72, 22.234], [5.69, 7.498, 23.626], [5.688, 8.974, 22.244], [0.441, 4.835, 22.516], [7.451, 5.087, 20.435], [9.067, -0.168, 18.394], [3.936, 8.644, 24.059], [0.44, 7.691, 20.134], [9.194, 6.247, 22.034], [2.19, 2.252, 23.635], [5.688, 2.256, 23.63], [7.437, 0.959, 24.006], [2.367, 1.126, 19.922], [9.187, 2.253, 23.632], [9.19, 8.974, 22.238], [6.355, 2.275, 18.154], [3.961, 8.954, 18.845], [7.525, 3.697, 18.932], [3.94, 0.957, 24.01], [2.175, 5.232, 18.342], [5.661, 6.379, 19.9], [0.439, -0.412, 22.532], [9.047, 1.055, 19.967], [0.401, 5.103, 20.291], [0.439, 6.199, 23.992], [9.201, 6.494, 19.878], [0.439, 3.397, 24.05], [0.35, 4.05, 18.315], [9.005, 5.126, 18.325], [5.496, 7.659, 18.244], [5.689, 3.72, 22.228], [7.442, 6.205, 23.988], [5.684, 1.0, 22.05], [2.191, 3.717, 22.236], [2.138, 6.516, 19.934], [7.44, 4.838, 22.514], [3.941, 7.603, 20.294], [3.94, 3.402, 24.05], [5.722, 4.854, 18.532], [2.189, 7.496, 23.624], [2.25, 7.896, 18.348], [7.377, 8.949, 18.442], [0.435, 0.954, 24.007], [3.869, 5.097, 20.35], [7.412, -0.224, 20.318], [9.417, 2.619, 18.771], [5.691, 6.25, 22.036], [2.39, -0.109, 18.374], [1.787, 2.686, 18.844], [3.807, 3.755, 16.632], [0.353, -1.173, 16.537], [9.297, 7.81, 18.286], [3.942, 6.204, 23.988], [5.62, -0.314, 18.346], [5.81, 1.157, 19.782], [2.189, 8.972, 22.241], [7.436, 2.344, 20.42], [3.991, -0.184, 20.411], [3.939, 4.836, 22.515], [0.494, 9.108, 18.501], [2.329, 5.442, 15.828], [5.936, 5.917, 15.837], [5.604, 10.644, 15.194], [4.882, 5.756, 12.533], [0.46, 0.129, 20.244], [2.03, 1.484, 15.879], [9.079, 0.358, 16.035], [9.398, 7.466, 15.913], [9.914, 4.345, 13.796], [8.002, 1.617, 12.64], [0.538, 3.976, 16.402], [1.096, 8.218, 13.483]]}, "run_times": ["melt and quench of 2 cells with the learned potential PET-MAD, 64 runs (156 atoms): 1,880 to 4,487 s each on 4 vCPUs (AMD EPYC, Intel Xeon).", "r²SCAN relaxation, 124 runs (156 atoms): 123 to 1,184 s each on 16 vCPUs (AMD EPYC, Intel Xeon).", "HSE06 single point, 4 runs (156 atoms): 455 to 1,571 s each on 16 vCPUs (AMD EPYC, Intel Xeon)."]}